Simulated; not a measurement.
{"formula": "CaH4P2O8", "space_group": "P-1", "property": "refractive index and optical absorption", "method": {"name": "r²SCAN by independent particles, moved to HSE06's gap, without excitons, local fields, phonons or spin–orbit coupling", "program": "dft", "known_error": "In our tests on 54 crystals with direct gaps over 1.2 eV, it missed the refractive index measured below the gap by 3% on average, while Abbe numbers were about a quarter too high, and absorption near the edge was often only half the measured."}, "notes": ["The onsets share the error of HSE06's gap. In our tests on 19 crystals other than halides to which it gave over 6 eV, HSE06 missed the measured gap, mostly an edge of absorption, by 0.65 eV on average, and was usually too narrow.", "The remaining notes are on the crystal's structure and ground state.", "The gap in r²SCAN is typically 20 to 30% too narrow, by our tests."], "caution": "The crystal's structure or ground state is in some doubt; see the notes after the results.", "values": {"refractive_index_at_long_wavelengths": 1.55, "electronic_permittivity": 2.4, "refractive_index_at_589_nm": 1.56, "refractive_index_at_589_nm_by_polarisation": {"at 35° from b": 1.54, "at 40° from a": 1.56, "at 54° from a": 1.58}, "birefringence_at_long_wavelengths": 0.035, "birefringence_at_589_nm": 0.035, "abbe_number": 81, "onset_of_direct_absorption_at_1_per_μm_eV": 7.96, "onset_above_band_gap_eV": 0.93, "onset_of_direct_absorption_at_10_per_μm_eV": 8.85, "direct_absorption_at_589_nm_per_μm": 0, "efficiency_of_an_ideal_solar_cell_0.5_μm_thick_by_direct_absorption_percent": 0.0}, "measured": ["Measured: refractive index 1.602 (triclinic, single crystal, at 610 nm, greatest principal value).", "Measured: refractive index 1.58 (triclinic, at 589 nm, middle principal value)."], "structure": {"cell": {"a": 5.539, "b": 8.034, "c": 8.008, "alpha": 102.4, "beta": 105.17, "gamma": 100.3}, "sites": [["Ca", "2i", 0.1976, 0.8483, 0.4728], ["H", "1a", 0, 0, 0], ["H", "1e", 0.5, 0.5, 0], ["H", "2i", 0.0979, 0.6847, 0.7991], ["H", "2i", 0.1406, 0.5342, 0.1856], ["H", "2i", 0.4564, 0.1625, 0.0477], ["P", "2i", 0.2261, 0.2057, 0.2842], ["P", "2i", 0.4298, 0.7418, 0.1597], ["O", "2i", 0.0718, 0.0809, 0.36], ["O", "2i", 0.0822, 0.3651, 0.2798], ["O", "2i", 0.1921, 0.1157, 0.0848], ["O", "2i", 0.151, 0.6515, 0.1627], ["O", "2i", 0.4128, 0.3945, 0.8518], ["O", "2i", 0.3758, 0.7966, 0.9789], ["O", "2i", 0.5051, 0.2833, 0.3886], ["O", "2i", 0.4712, 0.1013, 0.6792]], "relaxed_in": "r²SCAN", "starting_structure": "a calculated one from the Materials Project"}, "ground_state": {"method": "r²SCAN", "program": "dft", "energy_above_hull_meV_per_atom": 63, "magnetic_order": "none"}, "notes_on_the_results": {"notes": ["Every transition is moved up by 1.12 eV, which makes the least direct gap 7.02 eV, as in HSE06. That is also its band gap.", "The transition across r²SCAN's least direct gap, at Γ, is weak: its Kane energy 2|p|²/m is 0.06 eV, as a mean over polarisations. The first transition at that point whose mean Kane energy is 1 eV or more lies 1.32 eV higher.", "Direct absorption that is under 1 per μm, but can still matter in a thick piece, begins at the least direct gap of 7.02 eV.", "Some polarisation reaches 1 per μm at 7.71 eV, and at 8.15 eV all of them do, a spread of 0.43 eV. The first polarisation lies at 52° from b and the last at 41° from b, 89° apart.", "Up to 14 eV, the mean ε₂, smoothed by 0.1 eV, has a peak of 2.7 at 11.9 eV.", "The remaining notes are on the crystal's structure and ground state.", "The crystal's relaxation moved far from the starting structure.", "The crystal lies 63 meV per atom above another structure of this formula, one from the Materials Project in space group P-1 too but with its atoms arranged differently."]}, "run_times": {"this_property": ["HSE06 single point with band energies (30 atoms, 24 k-points, bands at 4 k-points): 26 s on 16 vCPUs (AMD EPYC).", "r²SCAN single point with independent-particle optics, 2 runs (30 atoms, 60 k-points): 16 s (1 k-point for the optics, 65 empty bands) and 4.3 min (92 empty bands, k·p interpolation between the k-points) on 16 vCPUs (AMD EPYC).", "Together these used 80 vCPU-minutes."]}}